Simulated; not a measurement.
{"formula": "Tm10S19", "space_group": "P4_2/n", "property": "effective masses", "method": {"name": "r²SCAN without spin–orbit coupling or phonons, as the bare bands' conductivity masses, averaged over each edge's carriers at 300 K", "program": "Our DFT code and BoltzTraP2 26.3.1", "known_error": "We have no test with 4f electrons in the core, and in our tests against HSE06 with spin–orbit coupling, r²SCAN's mean masses were 8% off for the electrons of 12 semiconductors and 13% off for the holes of nine, which were mostly too light."}, "notes": ["A carrier's mass is the harmonic mean over directions.", "The distance to the next band is the least at one k-point, among the states within 0.1 eV of the edge.", "Real 4f levels, which are left out, can lie within the gap, and then take the place of a band edge.", "Values are capped at 50 mₑ. A heavier mass is only rough, and the interpolation's noise can make it far too light.", "Coordinates of k are in the reciprocal axes of the conventional cell.", "The remaining notes are on the crystal's structure and ground state.", "Tm is calculated as trivalent, with its 4f electrons held in the core, so their moment and levels are left out. Its PAW file is pslibrary's, regenerated with an added f projector that was set by agreement with VASP.", "Tm's empty 4f level may really lie below the conduction band, and narrow the gap."], "values": {"electron_mass_mₑ": 0.38, "electron_masses_by_direction_mₑ": {"in the ab plane": 0.32, "along c": 0.66}, "electron_density_of_states_mass_mₑ": 0.4, "effective_density_of_conduction_states_at_300_K_per_cm3": 6.4e+18, "conduction_bottom_at": "Γ", "distance_to_the_next_conduction_band_eV": 0.33, "hole_mass_mₑ": 1.3, "hole_masses_by_direction_mₑ": {"in the ab plane": 0.86, "along c": "over 50"}, "hole_density_of_states_mass_mₑ": 4.4, "effective_density_of_valence_states_at_300_K_per_cm3": 2.3e+20, "valence_top_at": "near k = (0.15, 0.05, 0.02)", "distance_to_the_next_valence_band_eV": 0.0}, "structure": {"origin_choice": 2, "cell": {"a": 8.528, "c": 15.543}, "sites": [["Tm", "4e", 0.75, 0.25, 0.1157], ["Tm", "8g", 0.0412, 0.1516, 0.3786], ["Tm", "8g", 0.0539, 0.1453, 0.8957], ["S", "2a", 0.25, 0.25, 0.25], ["S", "4e", 0.75, 0.25, 0.4357], ["S", "8g", 0.0289, 0.6918, 0.2502], ["S", "8g", 0.0482, 0.1516, 0.0715], ["S", "8g", 0.0539, 0.1492, 0.5617], ["S", "8g", 0.0701, 0.6162, 0.7502]], "relaxed_in": "r²SCAN", "starting_structure": "a calculated one from the Materials Project"}, "ground_state": {"method": "r²SCAN", "program": "our DFT code", "energy_above_hull_meV_per_atom": 27, "magnetic_order_without_4f_moments": "none"}, "notes_on_the_results": {"notes": ["Holes, whose edge lies at a point near k = (0.15, 0.05, 0.02): 0.86 mₑ in the ab plane and 61 along c, with a harmonic mean of 1.28. Their density-of-states mass, with all bands and valleys, is 4.41 mₑ. At the edge's own wavevector, the next band lies 0.02 eV lower. Among the states within 0.1 eV of the edge, that vertical distance falls to zero.", "The remaining notes are on the crystal's structure and ground state.", "At its size, the gap in r²SCAN is typically 20 to 40% too narrow, by our tests, and can be under half the real one."]}, "run_times": {"this_property": ["Our DFT code, r²SCAN single point with band energies, 7 runs (58 atoms, 36 k-points): from 13 s (bands at 1 k-point) to 5.3 min (bands at 320 k-points) on 16 vCPUs (AMD EPYC), summing to 14 min.", "BoltzTraP2, band interpolation and Boltzmann transport (58 atoms, 4 bands, 367 irreducible k-points): 8 s on 4 vCPUs (AMD EPYC).", "Together these used 3.7 vCPU-hours."]}}